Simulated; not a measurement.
{"formula": "AcCoOsO6", "space_group": "P312", "property": "magnetic ground state among collinear orders", "method": {"name": "r²SCAN+U (U = 2.3 eV on Co)", "program": "dft", "known_error": "On oxides and halides with a U in our tests, it told rightly whether a magnet has a net moment or is an antiferromagnet in 158 of 184, missed measured ordered moments by 0.3 μB on average, and gave an order to 10 of 11 that really have none. Its competing phases and elements may have used any of our builds. Put on one zero, their energies agreed within 0.13 meV per atom in nine of ten, but about one magnetic run in fifty ended in another state."}, "notes": ["The moments are spins alone, and a site's is that within a sphere whose radius is about 0.4 of its atom's shortest bond. That holds only a third to three quarters of a 4d or 5d ion's spin.", "The values with spin–orbit coupling rest on a further run, with no atom moved and the spins started along c. All the others leave it out.", "The polarisation is averaged over about 0.1 eV.", "The magnetic orders were compared without spin–orbit coupling, which is strong on Os, and can change which is lowest."], "caution": "Some of these results are doubtful; see the notes after them.", "values": {"magnetic_order": "ferromagnetic", "kind_of_order_is_decided_in_this_method": false, "net_moment_μB_per_formula_unit": 2.0, "magnetisation_T": 0.19, "site_moments_μB": {"Co": 0.04, "Os": 0.86, "O": [0.11, 0.08, 0.05]}, "spin_polarisation_at_fermi_level_percent": 100, "whole_band_gap_of_the_insulating_spin_eV": 1.66, "with_spin_orbit": {"sizes_of_spin_moments_μB": {"Os": 0.81}, "net_spin_moment_μB_per_formula_unit": 1.91}, "without_it_on_the_same_k_points": {"sizes_of_spin_moments_μB": {"Os": 0.86}, "net_spin_moment_μB_per_formula_unit": 2.0}, "list_of_orders_from_another_structure_or_filling": [{"order": "parallel spins on Co with Os opposed (2.9 μB on Co)", "energy_meV_per_magnetic_atom": -219}, {"order": "spins opposed in all of the Co–Os pairs at 2.94 Å and all of the Co–Co pairs at 5.34 Å (2.9 μB on Co)", "energy_meV_per_magnetic_atom": -216}, {"order": "spins opposed in 2/3 of the Co–Os pairs at 2.94 Å and all of the Co–Co pairs at 5.34 Å (2.9 μB on Co)", "energy_meV_per_magnetic_atom": -169}, {"order": "parallel spins (3.0 μB on Co)", "energy_meV_per_magnetic_atom": 0}]}, "structure": {"cell": {"a": 5.087, "c": 5.342}, "sites": [["Co", "1a", 0, 0, 0], ["Ac", "1d", "1/3", "2/3", 0.5], ["Os", "1e", "2/3", "1/3", 0], ["O", "6l", 0.3313, 0.0472, 0.8006]], "relaxed_in": "r²SCAN+U (U = 2.3 eV on Co)", "starting_structure": "a calculated one from the Alexandria database"}, "ground_state": {"method": "r²SCAN+U", "program": "dft", "energy_above_hull_meV_per_atom": 52}, "notes_on_the_results": {"notes": ["By their coarse meshes of k-points, the list's energies can be several meV off.", "The runs in the list of orders had another structure, spin state or filling of the orbitals than the ground state, so their energies don't measure the coupling of its spins.", "The magnetic order is undecided, since a further order might lie lower by a rougher run, and the search that included it couldn't be completed. The values are for the lowest of the others.", "This is the lowest state found from 27 collinear starts. The list's distances and energies, per Os, are from rougher runs with fewer k-points, on one structure close to the final one. With the two compared states relaxed and with the full k-points, the best other state (spins opposed in 1/3 of the Co–Os pairs at 2.94 Å and none of Co–Co at 5.34 Å) lies 177 meV per Os higher. The list leaves out further states, from −116 up.", "Parallel spins gain 32 meV per Os on leaving the crystal's symmetry, under which the electrons share a degenerate level's orbitals equally. That comes from filling some of those orbitals rather than others, together with the distortion, and mostly from the filling if the atoms hardly move.", "A distortion to a lower symmetry strains the crystal by up to 1.7% and shifts atoms by up to 0.04 Å, which is averaged out in the structure that is given. Before that averaging, Os has 6 O (2 at 1.89, 2 at 1.91 and 2 at 1.96 Å).", "It is a half-metal, with its gap in the minority spin.", "The crystal comes out as a metal with its U, which suits insulators: a U favours moments, and an order of charges or orbitals that would open a gap can be missed."]}}